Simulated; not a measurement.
{"formula": "SrAlP", "space_group": "Pnma", "property": "relaxed structure and formation energy", "method": {"name": "r²SCAN", "program": "dft", "known_error": "On compounds other than oxides and halides in our tests, it missed measured formation enthalpies by 0.06 eV per atom and volumes by 1.6% on average. Its competing phases and elements may have used any of our builds. Put on one zero, their energies agreed within 0.13 meV per atom in nine of ten, but about one magnetic run in fifty ended in another state."}, "notes": ["A learned potential took the relaxation's first steps, and DFT finished it. No distortion of lower symmetry was looked for, except any that an order of spins or orbitals brings, so the crystal may be unstable against one.", "The hull is built from a list of measured and predicted phases of these elements, in the same method. Most of those were relaxed by a learned potential and then loosely by DFT, which in a few left the potential's cell as it was.", "The formation energy is relative to fcc Sr (ferromagnetic in r²SCAN, unlike the real metal; the moments lower that metal by about 8 meV per Sr atom), fcc Al and black P (measured enthalpies usually start from red P or else from white P, which lies higher).", "Our list of phases has no other structure of this formula, so none was compared."], "caution": "Some of these results are doubtful; see the notes after them.", "values": {"formation_energy_eV_per_atom": -0.934, "energy_above_hull_meV_per_atom": 57, "cohesive_energy_eV_per_atom": 3.86, "band_gap_eV": 0.0, "states_at_fermi_level_per_eV_per_atom": 0.05, "unenhanced_sommerfeld_coefficient_mJ_per_K2_per_mol_of_atoms": 0.12, "density_g_per_cm3": 3.27, "volume_Å3_per_atom": 24.63, "magnetic_order": "none", "dimensions_of_bonding": 3, "is_polar": false, "nearest_neighbours_Å": {"Al–P": 2.42, "Sr–P": 3.02}, "neighbours": {"Sr": "5 P (1 at 3.02, 2 at 3.09 and 2 at 3.16 Å) [distorted SrP₅ square pyramid]", "Al": "2 P at 2.42 and 2.50 Å and 2 Al at 2.75 Å", "P": "2 Al at 2.42 and 2.50 Å (142° apart) and 5 Sr (1 at 3.02, 2 at 3.09 and 2 at 3.16 Å)"}, "shortest_distances_of_other_pairs_Å": {"Sr–Al": 3.36, "Sr–Sr": 3.92}, "lowest_mixture_of_other_formulas": [{"formula": "Sr3Al2P4", "space_group": "C2/c", "share_of_atoms": 0.429, "formation_energy_eV_per_atom": -1.191, "structure_is_from": "the Materials Project"}, {"formula": "Sr3AlP3", "space_group": "Cmce", "share_of_atoms": 0.333, "formation_energy_eV_per_atom": -1.258, "structure_is_by_analogy": true}, {"formula": "SrAl4", "space_group": "I4/mmm", "share_of_atoms": 0.238, "formation_energy_eV_per_atom": -0.26, "structure_is_from": "the Materials Project"}], "energy_above_that_mixture_meV_per_atom": 57}, "structure": {"cell": {"a": 7.212, "b": 4.684, "c": 8.748}, "sites": [["Sr", "4c", 0.1286, 0.25, 0.1616], ["Al", "4c", 0.4895, 0.25, 0.9185], ["P", "4c", 0.1654, 0.25, 0.8174]], "relaxed_in": "r²SCAN", "before_relaxation": {"source": "a calculated one from the Alexandria database", "space_group": "Pnma", "cell": {"a": 7.225, "b": 4.695, "c": 8.767}, "sites": [["Sr", "4c", 0.1288, 0.25, 0.1621], ["Al", "4c", 0.4904, 0.25, 0.9191], ["P", "4c", 0.1654, 0.25, 0.818]]}}, "notes_on_the_results": {"notes": ["The states at the Fermi level are averaged over about 0.1 eV. Its bands overlap so little that this average may be what gives it most of them, so they and the Sommerfeld coefficient are only rough.", "Through its 5 P, Sr shares edges with 6 Sr, and corners with 8 Sr (Sr–P–Sr 119 to 155°). That count leaves out Al.", "No moments survive from a start with parallel spins.", "It has no gap, as the valence and conduction bands overlap, by at least 0.19 eV.", "Its bands, in r²SCAN, touch or overlap only slightly, and that functional can close a real gap."]}, "run_times": {"relaxation_and_ground_state": ["The learned potential PET-MAD, first guess at the structure, which DFT may not use (12 atoms): 14 s on 4 vCPUs (AMD EPYC).", "r²SCAN single point, 3 runs (12 atoms): from 12 s (108 k-points, light settings) to 20 s (108 k-points, spin-polarised, light settings) on 4 vCPUs (Intel Xeon), summing to 46 s.", "r²SCAN single point (12 atoms, 320 k-points): 11 s on 16 vCPUs (AMD EPYC).", "r²SCAN relaxation (12 atoms, 144 k-points, 6 steps): 12 s on 16 vCPUs (AMD EPYC).", "r²SCAN single point with band energies, 2 runs (12 atoms, 144 k-points): 9 s (bands at 162 k-points) and 15 s (bands at 433 k-points) on 16 vCPUs (AMD EPYC).", "r²SCAN single point with band energies, 2 runs (12 atoms, 144 k-points, bands at 17 k-points): 18 to 20 s each on 4 vCPUs (Intel Xeon).", "Together these used 19 vCPU-minutes."]}}